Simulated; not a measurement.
{"formula": "NiRh6Ir5", "space_group": "Cmmm", "property": "orbital make-up of the electronic states", "method": {"name": "r²SCAN, with Löwdin's projections of the states", "program": "our DFT code", "known_error": "In our tests on 61 crystals, our DFT code and VASP agreed within 0.05 eV on a centre and 1 point on a share nine times in ten, but another choice of orbitals often changes a share by 10 to 60% of itself, and typically moves a centre by 0.1 eV, or by 0.3 for an early metal's d and 0.7 for a metal's p."}, "notes": ["Our DFT code projects the states on free atoms' orbitals, made orthogonal by Löwdin's method, and our own script averages over energy, so counts and shares are approximate.", "A shell's centre is the mean energy of the middle 80% of its filled states, over all its element's atoms, and its marks are the means around their 10% and 90% points. Its count includes its share of the bonds, so a formally empty shell has one too.", "Energies are from the Fermi level, and states are counted down to −12 eV. A shell may have gaps between its marks, so its centre is a mean and needn't be a level. Weight in a distant band can pull a mark far out, and the centre too.", "Densities of states are of both spins, and are converged to about 5%, except beside narrow peaks and in dips. Those at the Fermi level are averaged over about 0.1 eV, so beside a steep edge they take in its tail.", "The rest of the states lies in shells that aren't named, such as most elements' outer s, or in no orbital, as between the atoms. Most metals' empty p shells aren't projected on, so their neighbours' counts and shares take in part of that weight.", "These states are calculated without spin–orbit coupling, which would split Ir 5d."], "caution": "The crystal's structure or ground state is in some doubt; see the notes after the results.", "structure": {"cell": {"a": 3.795, "b": 11.385, "c": 7.603}, "sites": [["Ni", "2a", 0, 0, 0], ["Rh", "4l", 0, 0.5, 0.2502], ["Rh", "8n", 0, 0.1653, 0.248], ["Ir", "2d", 0, 0, 0.5], ["Ir", "4i", 0, 0.3326, 0], ["Ir", "4j", 0, 0.3317, 0.5]], "relaxed_in": "r²SCAN", "starting_structure": "a calculated one from the Alexandria database"}, "values": {"filled_shells": {"Ni 3d": {"electrons_per_atom": 8.8, "centre_eV": -1.81, "lower_mark_eV": -3.8, "upper_mark_eV": -0.5}, "Rh 4d": {"electrons_per_atom": 8.1, "centre_eV": -3.37, "lower_mark_eV": -6.1, "upper_mark_eV": -0.8}, "Ir 5d": {"electrons_per_atom": 7.8, "centre_eV": -3.77, "lower_mark_eV": -6.3, "upper_mark_eV": -0.9}}, "states_at_the_fermi_level_per_eV_per_atom": 1.02, "mean_states_per_eV_per_atom_in_ranges_from_the_fermi_level": {"−1.5 to 0 eV": 1.18, "−0.3 to 0 eV": 1.0, "0 to 0.3 eV": 1.2, "0 to 1.5 eV": 1.03}, "shares_at_the_fermi_level_percent": {"Rh 4d": 47, "Ir 5d": 39, "Ni 3d": 9, "the rest": 5}, "states_at_the_fermi_level_per_eV_per_atom_of_its_element": {"Ni 3d": 1.1, "Rh 4d": 0.96, "Ir 5d": 0.97}}, "ground_state": {"method": "r²SCAN", "program": "our DFT code", "energy_above_hull_meV_per_atom": 23, "magnetic_order": "none", "kind_of_order_is_decided_in_this_method": false}, "notes_on_the_results": {"notes": ["Within 1.5 eV of the Fermi level the density of states, per eV and atom and averaged over about 0.1 eV, is highest (1.67) at +0.55 eV. Within 1.5 eV of the Fermi level it is lowest (0.27) at the upper end of that range.", "The remaining notes are on the crystal's structure and ground state.", "The magnetic order is undecided, since the lowest states are too close to rank with confidence."]}, "run_times": {"this_property": ["Our DFT code, r²SCAN single point with density of states (12 atoms, 500 k-points, 2,916-point k-mesh for the density of states): 2.0 min on 16 vCPUs (Intel Xeon)."]}}